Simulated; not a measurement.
{"formula": "CaLaCrMoO6", "space_group": "Pc", "property": "magnetic ground state among collinear orders", "method": {"name": "r²SCAN+U (U = 1 eV on Cr and 2.7 eV on Mo)", "program": "dft", "known_error": "On oxides and halides with a U in our tests, it told rightly whether a magnet has a net moment or is an antiferromagnet in 158 of 184, missed measured ordered moments by 0.3 μB on average, and gave an order to 10 of 11 that really have none. Its competing phases and elements may have used one too. Put on one zero, their energies agreed within 0.13 meV per atom in nine of ten, but about one magnetic run in fifty ended in another state."}, "notes": ["The moments are spins alone, and a site's is that within a sphere whose radius is about 0.4 of its atom's shortest bond. That holds only a third to three quarters of a 4d or 5d ion's spin.", "The gap in r²SCAN+U may be too narrow, but a U on Mo or W can also open a gap in a crystal that is really a metal."], "caution": "Some of these results are doubtful; see the notes after them.", "structure": {"cell": {"a": 5.518, "b": 5.595, "c": 9.573, "beta": 125.93}, "sites": [["Ca", "2a", 0, 0.2031, 0], ["La", "2a", 0.4812, 0.286, 0.5042], ["Cr", "2a", 0.7375, 0.2502, 0.2511], ["Mo", "2a", 0.2393, 0.2497, 0.7524], ["O", "2a", 0.0643, 0.0364, 0.2905], ["O", "2a", 0.402, 0.4585, 0.2086], ["O", "2a", 0.4889, 0.0307, 0.7067], ["O", "2a", 0.5761, 0.2661, 1.0029], ["O", "2a", 0.9111, 0.2274, 0.4996], ["O", "2a", 0.9853, 0.4639, 0.7997]], "relaxed_in": "r²SCAN+U (U = 1 eV on Cr and 2.7 eV on Mo)", "starting_structure": "a calculated one from the Materials Project"}, "values": {"magnetic_order": "ferrimagnetic", "kind_of_order_is_decided_in_this_method": true, "net_moment_μB_per_formula_unit": 1.0, "magnetisation_T": 0.097, "site_moments_μB": {"Cr": 2.34, "Mo": -1.04}, "list_of_orders": [{"order": "the ground state's order (spins opposed in all of the Cr–Mo pairs at 3.88 Å, all at 3.90 Å, all at 3.93 Å and none of the Cr–Cr pairs at 5.50 Å)", "energy_meV_per_magnetic_atom": -53}, {"order": "spins opposed in none of the Cr–Mo pairs at 3.88 Å, all at 3.90 Å, half at 3.93 Å and 2/3 of the Cr–Cr pairs at 5.50 Å", "energy_meV_per_magnetic_atom": -38}, {"order": "spins opposed in none of the Cr–Mo pairs at 3.88 Å, none at 3.90 Å, all at 3.93 Å and 2/3 of the Cr–Cr pairs at 5.50 Å", "energy_meV_per_magnetic_atom": -38}, {"order": "parallel spins", "energy_meV_per_magnetic_atom": 0}]}, "ground_state": {"method": "r²SCAN+U", "program": "dft", "energy_above_hull_meV_per_atom": 19}, "notes_on_the_results": {"notes": ["By their coarse meshes of k-points, the list's energies can be several meV off.", "Spins are opposed in all of the Cr–Mo pairs at 3.87 Å and in all at 3.89 Å. The pairs that O bridges at over 140° are Cr–O–Mo at 3.87 to 3.93 Å (151 to 156°), all opposed.", "This is the lowest state found from 19 collinear starts. The list's distances and energies, per Cr or Mo atom, are from rougher runs with fewer k-points, on the structure relaxed from parallel spins. With the two compared states relaxed and with the full k-points, this state lies 63 meV per Cr or Mo atom below parallel spins. The list leaves out further states, from −35 up.", "The electrons with a U may settle in several states, and this is the lowest that a search found in this cell."]}}